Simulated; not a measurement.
{"formula": "V5WCr4", "space_group": "P4/mmm", "property": "magnetic moments under pressure", "method": {"name": "r²SCAN, from cells of slightly less and more volume with the shape and atoms relaxed, at 0 K", "program": "dft", "known_error": "In our tests of r²SCAN on three strongly magnetic metals, the net moment's fall with pressure was within 12% of the measured one in two of them, but three times too small in YFe₂, and in 29 crystals whose d ln m/d ln V was 1 or more, another meta-GGA found no magnetic order in half, and typically differed by a factor of two in the rest."}, "notes": ["r²SCAN can give V, Cr or Mn moments that are too large, or that the real metal lacks, and may then make it far too soft. In one test, on ten metals in which a third or more of the atoms were of those elements and had at least 1 μB, three bulk moduli were 24 to 43% below the measured ones, and the rest within 18%.", "The values leave out spin–orbit coupling.", "The remaining notes are on the crystal's structure and ground state.", "r²SCAN puts the magnetic metals Cr, Fe and Co too low in energy beside many of their compounds, so one that has been made can seem unstable, most of all where that element is among its competing phases.", "r²SCAN can give a metal moments that are too large, or that the real one lacks, and can choose the wrong order."], "values": {"log_moment_slope_with_log_volume": 4.65, "hydrostatic_bulk_modulus_GPa": 148}, "structure": {"cell": {"a": 2.973, "c": 14.84}, "sites": [["V", "1a", 0, 0, 0], ["V", "2g", 0, 0, 0.1958], ["V", "2g", 0, 0, 0.393], ["W", "1d", 0.5, 0.5, 0.5], ["Cr", "2h", 0.5, 0.5, 0.0986], ["Cr", "2h", 0.5, 0.5, 0.2957]], "relaxed_in": "r²SCAN", "starting_structure": "a calculated one from the Alexandria database"}, "ground_state": {"method": "r²SCAN", "program": "dft", "energy_above_hull_meV_per_atom": 40, "magnetic_order": "antiferromagnetic"}, "notes_on_the_results": {"notes": ["With 2% less and more volume (steps of 0.02 in ln V), and the shape and atoms relaxed, in the same magnetic order, the pressure changes by +3.11 and −2.81 GPa, which is a bulk modulus of 148 GPa. Each 1% of volume changes a by 0.34% and c by 0.32%.", "The integral of the spin density's size, which is 1.24 μB per atom, changes by −9.58% when squeezed and by +9.01% when stretched, so d ln m/d ln V is 4.65."]}, "run_times": {"this_property": ["r²SCAN relaxation in a fixed cell, 5 runs (20 atoms, 324 k-points, spin-polarised): from 39 s (3 steps) to 68 s (4 steps) on 16 vCPUs (AMD EPYC), summing to 4.8 min."]}}